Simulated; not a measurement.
{"material": "amorphous C₇₉H₂₁ at 2.171 g/cm³", "nominal_atomic_percent": {"C": 79.0, "H": 21.0}, "how_its_cells_were_made": "Learned potentials (NEPs) cooled 6 melts of about 114 atoms (starting temperature 4000 K) at 35 to 560 K/ps, at the stated density. Of several coolings of each, the amorphous one of lowest energy was annealed by the learned potential PET-MAD. The amorphous ones were 5 from NEP89. VASP, in r²SCAN+rVV10 without spin, then relaxed each glass's atoms at 0 K. Springs hindered gas molecules from forming while it was hot. The density is an input. So fast a quench leaves far more dangling bonds than a real film has, and the composition may really crystallise or unmix.", "remarks": ["Some of these results are doubtful; see the notes after them."], "cell": "Number 4 of 5. One cell's values scatter about the glass's.", "atoms_in_the_cell": {"C": 91, "H": 24}, "structure": {"method": "A learned potential's quench, last relaxed in r²SCAN+rVV10 by our DFT code.", "cubic_cell_side_angstrom": 9.489, "positions_angstrom": {"C": [[4.03, 4.37, 4.47], [2.78, 3.81, 9.02], [7.51, 2.76, 8.95], [5.02, 2.23, 6.56], [3.6, 5.04, 9.29], [3.53, 0.51, 6.53], [9.15, 4.98, 1.93], [1.59, 9.22, 1.17], [6.66, 3.5, 0.43], [5.58, 3.33, 6.05], [3.88, 5.7, 4.44], [0.92, 7.27, 5.49], [1.83, 3.98, 3.58], [4.72, 9.36, 3.52], [7.06, 0.58, 3.47], [6.71, 8.48, 7.87], [7.74, 9.18, 4.48], [5.75, 5.86, 2.41], [8.93, 4.21, 3.21], [8.97, 5.52, 9.03], [5.72, 5.11, 7.73], [1.18, 0.61, 6.32], [6.75, 5.83, 8.53], [2.16, 3.6, 7.85], [6.85, 7.35, 0.77], [6.06, 2.61, 1.3], [0.72, 6.04, 9.06], [1.28, 1.19, 4.94], [2.24, 7.99, 5.59], [2.51, 7.99, 4.06], [5.31, 8.23, 2.84], [7.51, 0.74, 2.16], [0.51, 0.03, 2.0], [0.44, 6.85, 6.8], [8.73, 1.97, 6.9], [2.95, 9.13, 1.84], [8.35, 4.68, 4.35], [6.93, 5.0, 0.43], [2.3, 9.16, 6.64], [0.96, 5.59, 1.94], [8.42, 5.06, 0.71], [7.79, 8.07, 6.82], [8.78, 0.44, 1.49], [5.56, 0.92, 3.72], [6.47, 6.05, 1.33], [6.82, 0.68, 7.95], [5.28, 8.5, 7.41], [4.86, 2.69, 2.22], [1.49, 6.08, 0.73], [8.07, 5.68, 7.84], [7.53, 0.99, 6.61], [8.49, 4.0, 5.62], [4.63, 0.18, 7.38], [2.66, 6.37, 3.97], [1.41, 9.22, 9.22], [2.49, 0.99, 4.06], [1.65, 5.46, 3.27], [0.32, 1.0, 7.32], [0.56, 3.15, 3.4], [2.63, 7.1, 8.28], [2.41, 8.65, 8.24], [0.3, 0.45, 8.7], [5.47, 7.16, 5.62], [2.93, 3.51, 4.21], [8.74, 0.72, 0.11], [2.95, 2.72, 0.46], [3.43, 2.09, 4.43], [5.3, 3.57, 4.59], [4.89, 2.3, 3.75], [6.71, 7.34, 8.94], [3.17, 9.26, 3.43], [4.8, 7.33, 6.8], [3.85, 6.58, 7.54], [7.83, 4.32, 6.95], [5.0, 6.55, 4.53], [8.12, 3.07, 7.78], [6.31, 4.3, 6.85], [5.4, 1.34, 7.77], [9.08, 2.76, 5.67], [0.44, 2.27, 4.65], [2.85, 6.37, 0.18], [3.89, 1.64, 5.86], [5.41, 6.96, 3.24], [1.39, 6.01, 4.71], [3.77, 2.74, 1.49], [6.58, 1.22, 1.04], [7.43, 1.29, 9.23], [4.34, 5.44, 8.06], [1.26, 6.57, 7.86], [7.84, 9.22, 5.86], [8.5, 6.9, 7.04]], "H": [[2.2, 4.33, 7.05], [3.35, 9.06, 8.61], [1.46, 5.19, 5.4], [3.58, 0.41, 1.38], [1.63, 2.68, 7.67], [6.87, 1.56, 5.97], [5.73, 0.53, 0.93], [5.46, 8.42, 1.79], [6.17, 4.06, 4.15], [7.75, 5.59, 4.31], [8.05, 8.25, 4.01], [6.24, 7.87, 5.41], [2.92, 7.25, 5.96], [0.18, 7.87, 4.99], [0.67, 2.52, 2.51], [5.42, 4.88, 2.66], [0.63, 0.02, 3.07], [7.16, 8.19, 1.37], [5.03, 1.8, 8.69], [2.49, 1.77, 0.18], [3.43, 8.19, 1.6], [1.53, 8.08, 3.6], [3.57, 6.9, 0.8], [4.29, 4.81, 0.61]]}}, "density": {"method": "It's an input.", "g_per_cm3": 2.17}, "pressure": {"method": "The static pressure at that density, in r²SCAN+rVV10 by our DFT code.", "known_error": "It was within 1.5 GPa of VASP's in 19 films. It depends on the quench, and isn't a prediction of a deposited film's stress.", "gpa": 2.4}, "thermal_conductivity": {"method": "Calculated by the harmonic theory of Allen and Feldman, in r²SCAN+rVV10 without spin, by our plane-wave PAW DFT code. That relaxed the cell's atoms again at its volume, to 0.003 eV/Å, and found its force constants by perturbation theory, at 500 eV and the k-point (¼, ¼, ¼). They were interpolated to 4×4×4 wavevectors. The long-ranged forces of the Born charges are left out in this cell, where the filled and empty levels at that k-point, which may be a defect's, lie within 0.5 eV, and the levels there are smeared by 0.05 eV. A mode's diffusivity sums its couplings to the others by the heat flux, and we gave that sum's delta function a Gaussian's standard deviation of 2.7 meV, which is four spacings of the lower half of the modes. The modes have Bose–Einstein statistics, and the structure is frozen at every temperature. Anharmonicity, the long free paths of sound waves, any electrons' heat and a film's interfaces are left out.", "known_error": "It failed its check, and can read far too low. For 17 films of silicon nitride, silicon and carbon at room temperature, it gave a median 0.7 of the measured value, and 0.4 to 1.0 for eight in ten. It told them apart no better than one constant does. Hydrogenated silicon came out at a third of the measured value, and a bulk diamond-like carbon at under a tenth. Three carbon films read 0.8 to 1.5 at room temperature, and 0.4 to 0.9 at 100 K.", "cautions": ["Some of these results are doubtful; see the notes after them."], "at_300_k_w_per_m_k": 1.42, "along_x_y_and_z_at_300_k_w_per_m_k": [1.38, 1.31, 1.57], "by_temperature_w_per_m_k": {"100 K": 0.385, "150 K": 0.68, "200 K": 0.962, "250 K": 1.21, "300 K": 1.42, "400 K": 1.73, "500 K": 1.93, "600 K": 2.06}, "notes_on_the_results": {"cautions": ["In this cell, halving or doubling the Gaussian changes the value at 100 K by 19%."]}}, "notes_on_the_results": {"remarks": ["1 of the 6 melts ended with crystallites or stacked layers, and is left out."]}, "run_times": ["r²SCAN+rVV10 relaxation, perturbation theory and Allen–Feldman sums in our DFT code (115 atoms): 371 s on 16 vCPUs (AMD EPYC)."]}